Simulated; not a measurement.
{"formula": "Hf4ZnGa3", "space_group": "Pmm2", "property": "relaxed structure and formation energy", "method": {"name": "r²SCAN", "program": "dft", "known_error": "On alloys and other crystals with few anions or none in our tests, it missed measured formation enthalpies by 0.05 eV per atom and volumes by 1.5% on average. Its competing phases and elements may have used any of our builds. Put on one zero, their energies agreed within 0.13 meV per atom in nine of ten, but about one magnetic run in fifty ended in another state."}, "notes": ["A learned potential took the relaxation's first steps, and DFT finished it. No distortion of lower symmetry was looked for, except any that an order of spins or orbitals brings, so the crystal may be unstable against one.", "The values with spin–orbit coupling rest on a further run, with no atom moved. All the others leave it out.", "The hull is built from a list of measured and predicted phases of these elements, in the same method. Most of those were relaxed by a learned potential and then loosely by DFT, which in a few left the potential's cell as it was.", "In our tests the cohesive energies of 22 transition metals missed by 0.4 eV per atom on average, and a compound carries its elements' errors in proportion.", "The states at the Fermi level are averaged over about 0.1 eV.", "A label such as Hf1 counts that element's sites, in the structure's order.", "The formation energy is relative to hcp Hf, hcp Zn and α-Ga.", "Our list of phases has no other structure of this formula, so none was compared."], "values": {"formation_energy_eV_per_atom": -0.496, "energy_above_hull_meV_per_atom": 26, "cohesive_energy_eV_per_atom": 4.93, "band_gap_eV": 0.0, "states_at_fermi_level_per_eV_per_atom": 0.53, "unenhanced_sommerfeld_coefficient_mJ_per_K2_per_mol_of_atoms": 1.25, "density_g_per_cm3": 11.13, "volume_Å3_per_atom": 18.44, "magnetic_order": "none", "formation_energy_with_spin_orbit_eV_per_atom": -0.496, "band_gap_with_spin_orbit_eV": 0.0, "states_at_fermi_level_with_spin_orbit_per_eV_per_atom": 0.53, "dimensions_of_bonding": 3, "is_polar": true, "nearest_neighbours_Å": {"Zn–Ga": 2.48, "Ga–Ga": 2.49, "Hf–Ga": 2.77, "Hf–Zn": 2.78}, "neighbours": {"Hf1": "1 Zn at 2.78 Å, 6 Ga (4 at 2.78 and 2 at 3.00 Å) and 8 Hf (4 at 3.45, 2 at 3.46 and 2 at 3.76 Å)", "Hf2": "5 Ga (1 at 2.77 and 4 at 2.78 Å), 2 Zn at 2.98 Å and 8 Hf (6 at 3.45 and 2 at 3.76 Å)", "Hf3": "7 Ga (5 at 2.78 and 2 at 2.99 Å) and 8 Hf (4 at 3.45, 2 at 3.46 and 2 at 3.76 Å)", "Hf4": "3 Ga (1 at 2.77 and 2 at 2.98 Å), 4 Zn at 2.78 Å and 8 Hf (6 at 3.45 and 2 at 3.76 Å)", "Zn": "2 Ga at 2.48 Å (99° apart) and 7 Hf (5 at 2.78 and 2 at 2.98 Å)", "Ga1 and Ga3": "2 Ga at 2.49 Å (98° apart) and 7 Hf at 2.77 to 3.00 Å", "Ga2": "2 Zn at 2.48 Å (99° apart) and 7 Hf (5 at 2.78 and 2 at 2.98 Å)"}, "shortest_distances_of_other_pairs_Å": {"Zn–Zn": 3.76}, "lowest_mixture_of_other_formulas": [{"formula": "HfGa", "space_group": "I4_1/amd", "share_of_atoms": 0.562, "formation_energy_eV_per_atom": -0.604, "structure_is_by_analogy": true}, {"formula": "Hf5Ga3", "space_group": "P6_3/mcm", "share_of_atoms": 0.25, "formation_energy_eV_per_atom": -0.513, "structure_is_from": "the Materials Project"}, {"formula": "HfZn2", "space_group": "Fd-3m", "share_of_atoms": 0.188, "formation_energy_eV_per_atom": -0.288, "structure_is_from": "the Materials Project"}], "energy_above_that_mixture_meV_per_atom": 26}, "structure": {"cell": {"a": 3.756, "b": 3.897, "c": 10.077}, "sites": [["Hf", "1a", 0, 0, 0], ["Hf", "1b", 0, 0.5, 0.5007], ["Hf", "1c", 0.5, 0, 0.2882], ["Hf", "1d", 0.5, 0.5, 0.7877], ["Zn", "1a", 0, 0, 0.7244], ["Ga", "1b", 0, 0.5, 0.2258], ["Ga", "1c", 0.5, 0, 0.5643], ["Ga", "1d", 0.5, 0.5, 0.0631]], "relaxed_in": "r²SCAN", "before_relaxation": {"source": "a calculated one from the Alexandria database", "space_group": "Pmm2", "cell": {"a": 3.765, "b": 3.939, "c": 10.13}, "sites": [["Hf", "1a", 0, 0, 0], ["Hf", "1b", 0, 0.5, 0.5004], ["Hf", "1c", 0.5, 0, 0.2869], ["Hf", "1d", 0.5, 0.5, 0.7869], ["Zn", "1a", 0, 0, 0.7253], ["Ga", "1b", 0, 0.5, 0.2263], ["Ga", "1c", 0.5, 0, 0.5623], ["Ga", "1d", 0.5, 0.5, 0.0613]]}}, "notes_on_the_results": {"notes": ["The HfGa in the mixture lies 29 meV per atom below a measured form, which is in space group Pbcm (COD 1522450).", "No lower state came from starting with parallel or opposed spins."]}, "run_times": {"relaxation_and_ground_state": ["The learned potential PET-MAD, first guess at the structure, which DFT may not use (8 atoms): 11 s on 4 vCPUs (AMD EPYC).", "r²SCAN single point, 12 runs (8 atoms): from 13 s (60 k-points, spin-polarised) to 34 s (616 k-points) on 4 vCPUs (AMD EPYC), summing to 5.2 min.", "r²SCAN relaxation, 2 runs (8 atoms): 14 s (270 k-points, 8 steps) and 23 s (616 k-points, 5 steps) on 16 vCPUs (AMD EPYC).", "r²SCAN single point with band energies (8 atoms, 288 k-points, bands at 282 k-points): 21 s on 16 vCPUs (AMD EPYC).", "r²SCAN single point with density of states (8 atoms, 120 k-points, 960-point k-mesh for the density of states): 38 s on 4 vCPUs (AMD EPYC).", "r²SCAN+SOC single point with density of states (8 atoms, 120 k-points, 960-point k-mesh for the density of states): 35 s on 16 vCPUs (AMD EPYC).", "Together these used 49 vCPU-minutes."]}}